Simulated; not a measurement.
{"formula": "MgBr2", "space_group": "P-3m1", "property": "the cohesive energy, and the share of it that comes from correlation", "method": {"name": "AFQMC on cohesion, starting from the crystal as relaxed in r²SCAN+rVV10", "program": "Our DFT code; VASP 6.6.1", "as_run": ["Our DFT code calculated the energy by auxiliary-field quantum Monte Carlo (AFQMC) for the structure that r²SCAN+rVV10 relaxed, in a supercell of 9 atoms at one k-point, with a basis made from PBEsol's orbitals. VASP carried it to the infinite crystal by the random-phase approximation (RPA) on Hartree–Fock orbitals."], "by_quantity": ["cohesive energy: AFQMC"], "in_general": "Auxiliary-field quantum Monte Carlo (AFQMC), without a constraint, in a supercell of up to 168 electrons, carried to the infinite crystal by Hartree–Fock and the random-phase approximation (RPA). It leaves out vibrations and spin–orbit coupling. Our DFT code does the random walk, with harder atomic datasets than a ground state's, at their own cutoff. VASP gives Hartree–Fock and the RPA. Our own scripts choose the supercells, extrapolate in the basis and the k-mesh, and add the parts.", "caveats": ["The error is judged from tests against measurements, the walk's noise and the supercell's shape."]}, "notes": ["Our DFT code calculated the energy by auxiliary-field quantum Monte Carlo (AFQMC) for the structure that r²SCAN+rVV10 relaxed, in a supercell of 9 atoms at one k-point, with a basis made from PBEsol's orbitals. VASP carried it to the infinite crystal by the random-phase approximation (RPA) on Hartree–Fock orbitals.", "All of these leave out spin–orbit coupling, which lowers a free atom of Br. That would make a measured cohesive energy lower by up to 0.10 eV per atom, which the error doesn't include.", "The error is judged from tests against measurements, the walk's noise and the supercell's shape. Much of it cancels between two forms of one formula, whose corrections have differed by about 0.02 eV per atom in our runs. The walk had 156 orbitals, and was carried to a complete basis by walking with more for each electron in a cell of 3 atoms."], "caution": "Some of these results are doubtful; see the notes after them.", "structure": {"cell": {"a": 3.828, "c": 6.262}, "sites": [["Mg", "1a", 0, 0, 0], ["Br", "2d", "1/3", "2/3", 0.2395]], "relaxed_in": "r²SCAN+rVV10", "starting_structure": "a calculated one from the Materials Project"}, "values": {"cohesive_energy_by_AFQMC_in_eV_per_atom": 3.23, "correction_by_AFQMC_to_the_cohesive_energy_in_eV_per_atom": -0.07, "share_of_the_cohesive_energy_that_comes_from_correlation_in_%": 28}, "notes_on_the_results": {"notes": ["Cohesive energy by AFQMC: 3.23 ± 0.06 eV per atom, from free atoms that are calculated in the same way, without zero-point motion.", "r²SCAN+rVV10 itself gives 3.30 eV per atom, so the correction by AFQMC is −0.07 ± 0.06.", "That correction is under twice its error, so it doesn't quite settle whether the two methods disagree.", "On the same structure, Hartree–Fock gives 2.32 eV per atom, and with the RPA's correlation on its orbitals it gives 3.05. The walk adds 0.18 to that, since the RPA overstates the free atoms' correlation more than the crystal's. So correlation gives 28 ± 1% of the cohesive energy."], "on_the_method": {"uncertainty_of_the_calculation": {"cohesive energy": "0.06 eV per atom"}}}, "run_times": {"this_calculation": ["Our DFT code, PBEsol ground state (3 atoms, 32 k-points): 1 s on 4 vCPUs (AMD EPYC).", "Our DFT code, free-projection AFQMC energy with its PBEsol orbitals, 4 runs (1 k-point): from 31 s (3 atoms, 16 correlated electrons, 52 orbitals, statistical error of 0.7 meV per atom) to 10 min (9 atoms, 48 correlated electrons, 156 orbitals, statistical error of 0.5 meV per atom) on 16 vCPUs (Intel Xeon), summing to 17 min."]}}